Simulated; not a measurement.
{"material": "TiSi₂ on diamond(111)", "family": "contacts to diamond", "design": {"semiconductor": "diamond", "face": "(111)", "contact": "TiSi2", "termination": null}, "name": "TiSi₂ on diamond(111)", "semiconductor": "diamond", "semiconductor_face": "(111)", "contact": "TiSi2", "contact_structure": "C54", "contact_space_group": "Fddd", "spin": "none, so any magnetic order is left out", "terminating_element": null, "segregated_element": null, "method": "Periodic cells of alternating semiconductor and contact, each with two interfaces and its own orientation of the contact, which takes the strain. The learned potential PET-MAD chose each cell's endings and arrangement. Our DFT code then relaxed all but the semiconductor's middle in r²SCAN (PAW, 480 eV). A barrier joins r²SCAN's Fermi level to the bulk's HSE06 band edges through the electrostatic potential in that middle, with spin–orbit coupling in the valence edge. It and the interface energy are means of the cell's two interfaces. The interface energy is against the bulk semiconductor and the strained contact, whose strain energy is the learned potential's, at the chemical potentials given, and against the pure element for any added atoms. A relaxation has settled once its forces are under 0.12 eV/Å and the next step promises under 0.03 eV, or once they are under 0.35 eV/Å and two steps have gained under 0.03 eV.", "check_against_measurements": {"summary": "This method failed its comparison with measurements on such contacts. Against published hole barriers of 38 contacts on bare or terminated diamond, it was 0.62 eV off (root mean square), and 0.31 eV too high on average. The difference between two contacts or terminations was 0.66 eV off, which ties with the 0.67 eV of predicting none. Compounds and interface energies are unchecked. That comparison came before terminated faces were made to keep their order, and a rerun of most of those cases was no better. The calculated gap is 5.30 eV, against a measured 5.47 (as quoted by Baumann and Nemanich, Journal of Applied Physics 83, 2072, 1998). So these values are this method's, and aren't known to be a real contact's.", "properties": {}}, "notes": ["with one cell, the barrier is that of the arrangement found, and another search could give a different one", "every interface is clean and at 0 K; the search lets the outer 3 to 4 Å of each crystal mix, which for a reactive metal can take up most or all of the contact, as that may be only 11 Å thick", "the search is short and can miss the lowest arrangement, and the barriers have no image lowering or band bending", "the k-mesh is shifted to leave out the zone's centre, so states at a band's very edge aren't sampled; a negative barrier means that the Fermi level lies in the band, and its size is rough", "VASP supplied the band edges' small steps from the k-mesh to the true extrema, and the spin–orbit shift"], "electron_barrier_eV": 3.89, "hole_barrier_eV": 1.4, "hse06_band_gap_eV": 5.3, "interface_energy_J_per_m2": 2.34, "values_are": "means over the cells", "cells_without_a_result": 0, "barrier_standard_error_eV": 0.16, "barrier_standard_error_is": "from the difference between a cell's two interfaces", "chemical_potentials_against_the_elements_eV": {"C": 0.0, "Ti": -0.79, "Si": -0.4}, "cells": [{"contact_face": "(010)", "contact_strains_percent": [5.3, 2.4], "area_angstrom2": 22.0, "formula": "C80Si11Ti8", "electron_barrier_eV": 3.89, "hole_barrier_eV": 1.4, "interface_energy_J_per_m2": 2.34, "rough_electron_barriers_at_the_semiconductors_upper_and_lower_faces_from_the_field_in_its_middle_eV": [4.05, 3.74], "k_mesh": [6, 6, 1], "largest_force_eV_per_angstrom": 0.216, "relaxation_settled": true, "thickest_mixed_layer_angstrom": 0.0, "contact_atoms": 19, "contact_atoms_over_3.6_angstrom_from_the_semiconductors": 13, "structure_from_the_learned_potential": {"lattice_angstrom": [[5.035, 0.0, 0.0], [-2.518, 4.361, 0.0], [-2.471, 1.422, 33.571]], "species": ["Si", "Si", "Ti", "Si", "Ti", "C", "C", "C", "C", "C", "C", "C", "C", "C", "C", "C", "C", "C", "C", "C", "C", "C", "C", "C", "C", "C", "C", "C", "C", "C", "C", "C", "C", "C", "C", "C", "C", "C", "C", "C", "C", "C", "C", "C", "C", "C", "C", "C", "C", "C", "C", "C", "C", "C", "C", "C", "C", "C", "C", "C", "C", "C", "C", "C", "C", "C", "C", "C", "C", "C", "C", "C", "C", "C", "C", "C", "C", "C", "C", "C", "C", "C", "C", "C", "C", "Ti", "Ti", "Si", "Si", "Ti", "Si", "Si", "Ti", "Si", "Si", "Ti", "Si", "Si", "Ti"], "cartesian_positions_angstrom": [[3.826, 0.681, -14.306], [-0.009, 2.906, -14.036], [1.3, 0.683, -12.562], [3.554, 2.146, -12.402], [1.316, 3.649, -12.134], [2.511, 0.002, -10.546], [1.261, 2.163, -10.542], [0.021, 0.012, -10.534], [3.777, 2.18, -10.507], [1.267, 0.725, -10.066], [0.0, 2.902, -10.042], [3.782, 0.731, -10.031], [2.522, 2.905, -10.023], [0.006, 2.903, -8.473], [1.26, 0.721, -8.479], [3.779, 0.725, -8.472], [2.508, 2.907, -8.464], [0.006, 1.45, -7.966], [-1.257, 3.628, -7.974], [1.256, 3.636, -7.962], [2.515, 1.448, -7.969], [-0.001, 1.456, -6.416], [1.261, 3.632, -6.418], [-1.264, 3.638, -6.426], [2.515, 1.453, -6.423], [-1.264, 2.182, -5.912], [1.26, 2.179, -5.905], [-0.001, 0.003, -5.902], [2.518, -0.002, -5.915], [-1.261, 2.181, -4.368], [1.253, 2.189, -4.364], [-0.002, 0.002, -4.362], [2.518, 0.0, -4.376], [1.262, 0.73, -3.859], [-0.006, 2.912, -3.853], [3.772, 0.726, -3.854], [2.516, 2.908, -3.854], [1.259, 0.727, -2.313], [0.0, 2.907, -2.313], [3.777, 0.727, -2.313], [2.518, 2.907, -2.313], [2.518, 1.454, -1.799], [1.259, 3.634, -1.799], [0.0, 1.454, -1.799], [-1.259, 3.634, -1.799], [2.518, 1.454, -0.257], [1.259, 3.634, -0.257], [0.0, 1.454, -0.257], [-1.259, 3.634, -0.257], [-1.259, 2.18, 0.257], [-2.518, 4.361, 0.257], [1.259, 2.18, 0.257], [0.0, 4.361, 0.257], [-1.259, 2.18, 1.799], [-2.518, 4.361, 1.799], [1.259, 2.18, 1.799], [0.0, 4.361, 1.799], [0.0, 2.907, 2.313], [1.259, 0.727, 2.313], [2.518, 2.907, 2.313], [3.777, 0.727, 2.313], [-0.004, 2.914, 3.853], [1.256, 0.734, 3.861], [2.518, 2.91, 3.857], [3.773, 0.738, 3.855], [1.257, 3.641, 4.364], [-0.003, 1.461, 4.366], [-1.26, 3.642, 4.367], [2.514, 1.457, 4.365], [-0.001, 1.458, 5.91], [1.258, 3.64, 5.908], [-1.261, 3.64, 5.912], [2.519, 1.46, 5.91], [0.001, 4.366, 6.417], [1.257, 2.187, 6.419], [-2.521, 4.365, 6.424], [-1.255, 2.187, 6.422], [1.266, 2.194, 7.982], [2.526, 4.354, 7.993], [-1.261, 2.187, 7.986], [2.52, 0.009, 8.0], [0.0, 2.936, 8.474], [1.272, 0.726, 8.48], [3.772, 0.719, 8.48], [2.526, 2.909, 8.489], [0.008, 1.489, 10.065], [-0.001, 4.355, 10.372], [2.394, 2.706, 10.429], [0.268, 0.056, 12.028], [-1.16, 2.089, 12.582], [0.116, 4.259, 13.176], [1.333, 2.077, 13.795], [-2.45, 4.262, 14.552], [-1.186, 2.084, 15.327], [0.07, 4.265, 15.838], [1.326, 2.08, 16.595], [-2.413, 4.243, 17.165], [-1.187, 2.087, 17.968], [0.053, 4.276, 18.683]]}, "structure_relaxed_in_r2scan": {"lattice_angstrom": [[5.035, 0.0, 0.0], [-2.518, 4.361, 0.0], [-2.478, 1.388, 33.68]], "species": ["Si", "Si", "Ti", "Si", "Ti", "C", "C", "C", "C", "C", "C", "C", "C", "C", "C", "C", "C", "C", "C", "C", "C", "C", "C", "C", "C", "C", "C", "C", "C", "C", "C", "C", "C", "C", "C", "C", "C", "C", "C", "C", "C", "C", "C", "C", "C", "C", "C", "C", "C", "C", "C", "C", "C", "C", "C", "C", "C", "C", "C", "C", "C", "C", "C", "C", "C", "C", "C", "C", "C", "C", "C", "C", "C", "C", "C", "C", "C", "C", "C", "C", "C", "C", "C", "C", "C", "Ti", "Ti", "Si", "Si", "Ti", "Si", "Si", "Ti", "Si", "Si", "Ti", "Si", "Si", "Ti"], "cartesian_positions_angstrom": [[3.825, 0.69, -14.348], [-0.016, 2.91, -14.056], [1.276, 0.709, -12.577], [3.578, 2.12, -12.414], [1.304, 3.661, -12.187], [2.511, -0.003, -10.542], [1.261, 2.169, -10.542], [0.021, 0.006, -10.537], [3.768, 2.174, -10.493], [1.267, 0.727, -10.052], [-0.008, 2.897, -10.048], [3.78, 0.724, -10.037], [2.519, 2.905, -10.028], [-0.002, 2.91, -8.476], [1.261, 0.729, -8.481], [3.774, 0.724, -8.475], [2.512, 2.91, -8.473], [-0.0, 1.453, -7.973], [-1.263, 3.637, -7.97], [1.256, 3.635, -7.964], [2.516, 1.455, -7.97], [0.0, 1.454, -6.426], [1.257, 3.634, -6.419], [-1.258, 3.638, -6.424], [2.518, 1.451, -6.425], [-1.26, 2.183, -5.919], [1.26, 2.178, -5.913], [-0.0, 0.002, -5.91], [2.517, 0.001, -5.907], [-1.259, 2.178, -4.376], [1.257, 2.182, -4.37], [-0.001, -0.003, -4.366], [2.519, -0.002, -4.365], [1.259, 0.728, -3.855], [-0.004, 2.905, -3.854], [3.777, 0.728, -3.854], [2.52, 2.903, -3.855], [1.259, 0.727, -2.313], [0.0, 2.907, -2.313], [3.777, 0.727, -2.313], [2.518, 2.907, -2.313], [2.518, 1.454, -1.799], [1.259, 3.634, -1.799], [0.0, 1.454, -1.799], [-1.259, 3.634, -1.799], [2.518, 1.454, -0.257], [1.259, 3.634, -0.257], [0.0, 1.454, -0.257], [-1.259, 3.634, -0.257], [-1.259, 2.18, 0.257], [-2.518, 4.361, 0.257], [1.259, 2.18, 0.257], [0.0, 4.361, 0.257], [-1.259, 2.18, 1.799], [-2.518, 4.361, 1.799], [1.259, 2.18, 1.799], [0.0, 4.361, 1.799], [0.0, 2.907, 2.313], [1.259, 0.727, 2.313], [2.518, 2.907, 2.313], [3.777, 0.727, 2.313], [-0.007, 2.918, 3.855], [1.252, 0.736, 3.854], [2.512, 2.916, 3.855], [3.769, 0.737, 3.855], [1.253, 3.644, 4.367], [-0.006, 1.462, 4.367], [-1.265, 3.644, 4.37], [2.51, 1.463, 4.37], [-0.007, 1.464, 5.913], [1.25, 3.644, 5.915], [-1.266, 3.643, 5.917], [2.512, 1.467, 5.918], [-0.008, 4.374, 6.42], [1.25, 2.19, 6.423], [-2.526, 4.37, 6.421], [-1.262, 2.19, 6.422], [1.264, 2.19, 7.982], [2.52, 4.355, 7.984], [-1.264, 2.187, 7.978], [2.519, 0.01, 7.986], [-0.004, 2.928, 8.47], [1.262, 0.724, 8.481], [3.773, 0.725, 8.483], [2.526, 2.911, 8.464], [0.01, 1.507, 10.111], [-0.018, 4.365, 10.384], [2.403, 2.718, 10.435], [0.315, 0.09, 12.048], [-1.202, 2.072, 12.622], [0.119, 4.214, 13.174], [1.307, 2.041, 13.855], [-2.479, 4.231, 14.582], [-1.205, 2.064, 15.349], [0.054, 4.243, 15.86], [1.306, 2.057, 16.656], [-2.436, 4.217, 17.24], [-1.224, 2.059, 17.969], [0.031, 4.234, 18.784]]}}], "notes_on_the_results": {"notes": ["the chemical potentials given are in the middle of the range that the two crystals allow; the search could add or remove atoms at those, as if from a reservoir, and the interface energy includes what that gained; had the two crystals been their only source, with pure elements left over, the same cells would give about 3.1 J/m², or less if those elements reacted in turn"]}, "run_times": ["structure search with the learned potential PET-MAD, 4 runs (99 to 216 atoms): 353 to 1,184 s each on 16 vCPUs (AMD EPYC).", "r²SCAN relaxation in our DFT code (99 atoms): 148 s on 16 vCPUs (AMD EPYC).", "r²SCAN single point in our DFT code (99 atoms): 132 s on 16 vCPUs (AMD EPYC)."]}